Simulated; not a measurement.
{"formula": "Ti3VMn2", "space_group": "P4/mmm", "property": "Bader charges", "method": {"name": "r²SCAN, with Bader's analysis of the density", "program": "our DFT code", "known_error": "In our tests on over 100 crystals, our DFT code's and VASP's mean charges of an element differed by 0.01 e in the median, and by about 0.3 e at most, in perchlorates, where our DFT code's match a calculation with all the electrons."}, "notes": ["Sites are numbered by element in the order of the structure's list, and are given only where an element's atoms differ by 0.05 e or more.", "A Bader charge is not an oxidation state: in a salt it's usually smaller, and in an alloy it also counts how the atoms share the space.", "Our own script averages the atoms' charges, and gives any maximum of the density on a bond between two like atoms of a non-metal or metalloid to those atoms.", "Electrons between the atoms, as in an electride, count as an atom's unless the density has a maximum there.", "The remaining notes are on the crystal's structure and ground state.", "r²SCAN can give a metal moments that are too large, or that the real one lacks, and can choose the wrong order."], "structure": {"cell": {"a": 3.16, "c": 9.131}, "sites": [["Ti", "1a", 0, 0, 0], ["Ti", "2g", 0, 0, 0.3269], ["V", "1d", 0.5, 0.5, 0.5], ["Mn", "2h", 0.5, 0.5, 0.16]], "relaxed_in": "r²SCAN", "starting_structure": "a calculated one from the Alexandria database"}, "values": {"mean_charges_e": {"Ti": 0.93, "V": -0.62, "Mn": -1.09}, "charges_of_unlike_sites_e": {"Ti1": 1.02, "Ti2": 0.89}, "mean_basin_volumes_Å3": {"Ti": 12.0, "V": 18.2, "Mn": 18.6}}, "ground_state": {"method": "r²SCAN", "program": "our DFT code", "energy_above_hull_meV_per_atom": 69, "magnetic_order": "ferrimagnetic"}, "run_times": {"this_property": ["Our DFT code, r²SCAN single point with Bader charges (6 atoms, 968 k-points, spin-polarised): 54 s on 4 vCPUs (Intel Xeon)."]}}